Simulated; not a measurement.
{"formula": "CaSO4", "space_group": "Cmcm", "property": "Seebeck coefficient against doping and temperature", "of": {"carriers": "electrons"}, "method": {"name": "Boltzmann equation at a constant relaxation time, on r²SCAN's bands with spin–orbit coupling", "program": "The DFT code and BoltzTraP2 26.3.1"}, "notes": ["BoltzTraP2 interpolated the bands from 186 k-points that symmetry leaves distinct, and misses further points near the edges by about 1 meV.", "Each mass is that of one parabolic band with as many electrons and the same conductivity or Seebeck coefficient.", "The values without an axis are for grains of all orientations side by side.", "While one sign of carrier conducts, the coefficient depends on how the relaxation time changes with energy, and not on its length. The second set of values has scattering in proportion to the density of states, which in doped crystals missed measurements by more, nearly always falling short, and sometimes had the wrong sign.", "The highest power factor is sought among the dopings of 10¹⁷ to 10²¹ per cm³ that give the coefficient the carriers' own sign, and leave the Fermi level within 0.5 eV of the gap.", "Doping only moves the Fermi level in the static crystal's bands, which is crude at 10²¹ per cm³. Phonon drag and polarons are left out, and whether the crystal can be so doped or so heated isn't calculated.", "The remaining notes are on the crystal's structure and ground state.", "The gap in r²SCAN is typically 20 to 30% too narrow, by our tests."], "caution": "Some of these results are doubtful; see the notes after them.", "values": {"net_doping_per_cm3": [1e+18, 1e+19, 1e+20, 1e+21], "seebeck_coefficient_microvolt_per_K": {"300 K": [-411, -219, -71, null], "600 K": [-501, -305, -130, null], "900 K": [-556, -359, -175, -70]}, "seebeck_coefficient_with_scattering_by_density_of_states_microvolt_per_K": {"300 K": [-361, -176, -46, null], "600 K": [-452, -258, -91, null], "900 K": [-504, -308, -128, 1]}, "seebeck_coefficient_by_axis_microvolt_per_K": {"a": {"300 K": [-411, -220, -72, null], "600 K": [-502, -306, -131, null], "900 K": [-558, -361, -177, -70]}, "b": {"300 K": [-410, -219, -71, null], "600 K": [-500, -304, -128, null], "900 K": [-553, -356, -171, -52]}, "c": {"300 K": [-411, -219, -71, null], "600 K": [-501, -305, -130, null], "900 K": [-557, -360, -177, -83]}}, "conductivity_over_relaxation_time_1e18_per_ohm_m_s": {"300 K": [0.053, 0.53, 5.1, null], "600 K": [0.051, 0.51, 4.9, null], "900 K": [0.049, 0.49, 4.8, 32]}, "conductivity_over_relaxation_time_by_axis_1e18_per_ohm_m_s": {"a": {"300 K": [0.058, 0.57, 5.6, null], "600 K": [0.056, 0.56, 5.5, null], "900 K": [0.054, 0.54, 5.3, 37]}, "b": {"300 K": [0.05, 0.49, 4.7, null], "600 K": [0.048, 0.48, 4.6, null], "900 K": [0.046, 0.46, 4.4, 26]}, "c": {"300 K": [0.051, 0.51, 4.9, null], "600 K": [0.05, 0.49, 4.8, null], "900 K": [0.048, 0.48, 4.6, 32]}}, "fermi_level_above_the_conduction_band_bottom_eV": {"300 K": [-0.06, 0.01, 0.14, null], "600 K": [-0.17, -0.05, 0.13, null], "900 K": [-0.31, -0.12, 0.1, 0.49]}, "conductivity_mass_in_electron_masses": {"300 K": [0.53, 0.54, 0.56, null], "600 K": [0.55, 0.55, 0.57, null], "900 K": [0.57, 0.57, 0.59, 0.89]}, "seebeck_mass_in_electron_masses": {"300 K": [0.53, 0.53, 0.53, null], "600 K": [0.53, 0.53, 0.54, null], "900 K": [0.54, 0.54, 0.55, 0.8]}, "highest_power_factor_over_relaxation_time_1e10_W_per_m_K2_s": {"300 K": 3.0, "600 K": 8.3, "900 K": 15}, "doping_at_that_power_factor_per_cm3": {"300 K": 3e+19, "600 K": 1e+20, "900 K": 2e+20}, "seebeck_coefficient_at_that_power_factor_microvolt_per_K": {"300 K": -130, "600 K": -132, "900 K": -126}, "gap_of_these_bands_eV": 6.92}, "structure": {"cell": {"a": 7.005, "b": 6.203, "c": 7.011}, "sites": [["Ca", "4c", 0, 0.1495, 0.25], ["S", "4c", 0, 0.6531, 0.25], ["O", "8f", 0, 0.2036, 0.5813], ["O", "8g", 0.1702, 0.512, 0.25]], "relaxed_in": "r²SCAN", "starting_structure": "a measured one from the Crystallography Open Database"}, "ground_state": {"method": "r²SCAN", "program": "dft", "energy_above_hull_meV_per_atom": 0, "magnetic_order": "none"}, "notes_on_the_results": {"notes": ["The bands have a gap of 6.92 eV, against a gap of 6.92 eV without spin–orbit coupling.", "Within 0.3 eV of their bottom, the conduction bands have minima at Γ (one valley).", "A null Seebeck coefficient at one doping is where the Fermi level would lie over 0.5 eV beyond the gap, which wasn't calculated."], "on_the_method": {"known_error": "In our only tests with gaps over 1 eV in r²SCAN, on three oxides and TiCoSb, whose gaps reach 2.2 eV, it fell short of all 14 measured coefficients, typically by a third."}}, "run_times": {"this_property": ["r²SCAN+SOC single point with band energies, 3 runs (12 atoms, 72 k-points): from 9 s (bands at 29 k-points) to 20 s (bands at 142 k-points) on 16 vCPUs (AMD EPYC), summing to 44 s.", "BoltzTraP2, band interpolation and Boltzmann transport (12 atoms, 10 bands, 186 irreducible k-points): 7 s on 4 vCPUs (Intel Xeon).", "BoltzTraP2, band interpolation and search for valleys (12 atoms, 10 bands, 186 irreducible k-points): 3 s on 4 vCPUs (Intel Xeon).", "Together these used 12 vCPU-minutes."]}}